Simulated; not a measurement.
{"formula": "CaSiAs2", "space_group": "I-42d", "property": "effective masses", "method": {"name": "r²SCAN without spin–orbit coupling or phonons, as the bare bands' conductivity masses, averaged over each edge's carriers at 300 K", "program": "The DFT code and BoltzTraP2 26.3.1", "known_error": "In our tests against HSE06 with spin–orbit coupling, r²SCAN's mean masses were 8% off for the electrons of 12 semiconductors and 13% off for the holes of nine, which were mostly too light."}, "notes": ["A carrier's mass is the harmonic mean over directions.", "The distance to the next band is the least at one k-point, among the states within 0.1 eV of the edge.", "Coordinates of k are in the reciprocal axes of the conventional cell.", "The remaining notes are on the crystal's structure and ground state.", "The gap in r²SCAN is typically 20 to 30% too narrow, by our tests."], "structure": {"cell": {"a": 6.816, "c": 8.319}, "sites": [["Ca", "4a", 0, 0, 0], ["Si", "4b", 0, 0, 0.5], ["As", "8d", 0.322, 0.25, 0.125]], "relaxed_in": "r²SCAN", "starting_structure": "a calculated one from the Alexandria database"}, "values": {"electron_mass_mₑ": 0.53, "electron_masses_by_direction_mₑ": {"in the ab plane": 0.53, "along c": 0.52}, "electron_density_of_states_mass_mₑ": 1.3, "effective_density_of_conduction_states_at_300_K_per_cm3": 3.6e+19, "conduction_bottom_at": "near k = (0.67, 0, 0)", "distance_to_the_next_conduction_band_eV": 0.31, "hole_mass_mₑ": 0.36, "hole_masses_by_direction_mₑ": {"in the ab plane": 0.58, "along c": 0.2}, "hole_density_of_states_mass_mₑ": 0.39, "effective_density_of_valence_states_at_300_K_per_cm3": 6.2e+18, "valence_top_at": "Γ", "distance_to_the_next_valence_band_eV": 1.22}, "ground_state": {"method": "r²SCAN", "program": "dft", "energy_above_hull_meV_per_atom": 73, "magnetic_order": "none"}, "run_times": {"this_property": ["r²SCAN single point with band energies, 3 runs (8 atoms, 75 k-points): from 6 s (bands at 1 k-point) to 23 s (bands at 100 k-points) on 4 vCPUs (AMD EPYC), summing to 41 s.", "r²SCAN single point with band energies, 4 runs (8 atoms, 75 k-points): from 12 s (bands at 320 k-points) to 21 s (bands at 248 k-points) on 16 vCPUs (AMD EPYC), summing to 64 s.", "BoltzTraP2, band interpolation and Boltzmann transport (8 atoms, 3 bands, 577 irreducible k-points): 21 s on 4 vCPUs (AMD EPYC).", "Together these used 21 vCPU-minutes."]}}